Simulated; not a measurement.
{"formula": "CaIrIn2Ga2", "space_group": "Pmma", "property": "surface energy and work function", "of": {"face": "(1 0 0)", "terminations": ["Ga, with In at 0.47 Å beneath it as cut", "In, with CaIrGa at 1.61 Å beneath it as cut"]}, "method": {"name": "r²SCAN on a slab", "program": "dft", "known_error": "In our r²SCAN tests, work functions were 0.2 eV too low on average and up to 0.7 (37 faces of 16 crystals), and five elements' mean surface energies within 21% of measurement; compounds' are untested."}, "notes": ["The surface stress is rough: in our test on one face of a metal, it went from 0.8 to 1.9 N/m with the mesh and the thickness.", "The cut breaks 13.5 Ca–In (3.34 Å), 13.5 In–Ga (3.04 to 3.07 Å), 6.7 Ga–Ga (2.97 Å), 3.4 Ca–Ga (3.47 Å), 3.4 In–In (2.97 Å) and 3.4 Ir–Ga (2.39 Å) bonds per nm², for the two new faces together.", "The slab's two sides differ, so its energy and stress are their means, and any pair of numbers is in the order of the terminations.", "The slab is bare and stoichiometric. A learned potential (PET-OMat) chose its cut and starting positions, from which r²SCAN relaxed it, with its middle held. A reconstruction may have been missed, and no other thickness was tried.", "The values leave out spin–orbit coupling."], "values": {"mean_surface_energy_J_per_m2": 1.3, "work_function_eV": [4.19, 3.9], "mean_tensile_surface_stress_averaged_over_directions_N_per_m": 0.0, "outer_atoms_move_out_from_slab_middle_A": [{"Ga": -0.18}, {"In": -0.14}]}, "structure": {"cell": {"a": 8.328, "b": 4.146, "c": 7.167}, "sites": [["Ca", "2e", 0.25, 0, 0.3876], ["Ir", "2e", 0.25, 0, 0.8351], ["In", "4j", 0.0568, 0.5, 0.6963], ["Ga", "2a", 0, 0, 0], ["Ga", "2f", 0.25, 0.5, 0.0653]], "relaxed_in": "r²SCAN", "starting_structure": "a calculated one from the Open Quantum Materials Database", "slab": {"atoms": 24, "thickness_A": 16.7, "surface_cell": {"a": 4.15, "b": 7.17, "gamma": 90.0}}}, "ground_state": {"method": "r²SCAN", "program": "dft", "energy_above_hull_meV_per_atom": 3, "magnetic_order": "none"}, "notes_on_the_results": {"notes": ["Another cut of this face gives 1.23 J/m², as the mean of its two sides.", "Another cut of this face gives 1.27 J/m²."]}, "run_times": {"this_property": ["The learned potential PET-OMat, first guess at the structure, which DFT may not use (12 atoms): 8 s on 4 vCPUs (Intel Xeon).", "The learned potential PET-OMat, screening and relaxations of candidate slabs, 3 runs (at most 112 atoms): from 71 s (1 face) to 5.6 min (13 faces) on 16 vCPUs (AMD EPYC), summing to 8.4 min.", "r²SCAN relaxation in a fixed cell, 6 runs (cell with vacuum): from 36 s (24 atoms, 45 k-points, 5 steps) to 4.5 min (48 atoms, 30 k-points, 10 steps) on 16 vCPUs, summing to 12 min.", "r²SCAN single point, 12 runs: from 20 s (12 atoms, 840 k-points) to 1.9 min (48 atoms, 56 k-points, cell with vacuum) on 16 vCPUs, summing to 13 min.", "Together these used 8.8 vCPU-hours.", "These runs were for 6 cuts of its faces together."]}}